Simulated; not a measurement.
{"formula": "C10H8N2OS2", "space_group": "P-1", "property": "relaxed structure and formation energy", "method": {"name": "r²SCAN+rVV10", "program": "dft", "known_error": "On molecular and organic crystals with hydrogen in our tests, none with a Hubbard U, it put 14 formation energies 0.1 eV per atom below their measured enthalpies, and made volumes 5% too small, on average. Its competing phases and elements may have used any of our builds. Put on one zero, their energies agreed within 0.13 meV per atom in nine of ten, but about one magnetic run in fifty ended in another state."}, "notes": ["The hull is built from a list of measured and predicted phases of these elements, in the same method. Most of those were relaxed by a learned potential and then loosely by DFT, which in a few left the potential's cell as it was.", "The formation energy leaves out zero-point energy, which matters with so much hydrogen.", "The cohesive energy is relative to free atoms, and not to free molecules.", "An organic compound can lie far above the hull and still keep, since its bonds change only over high barriers.", "The groups are judged by their atoms' distances, and leave out bonds to metals.", "A label such as C1 counts that element's sites, in the structure's order.", "The formation energy is relative to graphite, H₂ molecules, O₂ molecules, N₂ molecules and orthorhombic S₈.", "Our list of phases has no other structure of this formula, so none was compared.", "In a crystal of molecules, the gap in r²SCAN+rVV10 was typically 35 to 45% narrower than by G₀W₀ in our tests."], "structure": {"cell": {"a": 7.273, "b": 7.203, "c": 9.667, "alpha": 107.87, "beta": 90.39, "gamma": 88.97}, "sites": [["C", "2i", 0.0016, 0.2147, 0.3976], ["C", "2i", 0.0089, 0.277, 0.5572], ["C", "2i", 0.128, 0.1695, 0.1536], ["C", "2i", 0.1403, 0.7512, 0.3592], ["C", "2i", 0.156, 0.2391, 0.3045], ["C", "2i", 0.2664, 0.1782, 0.058], ["C", "2i", 0.3257, 0.3203, 0.3572], ["C", "2i", 0.4352, 0.2583, 0.1122], ["C", "2i", 0.4621, 0.833, 0.2546], ["C", "2i", 0.4641, 0.3291, 0.2613], ["H", "2i", -0.0049, 0.1099, 0.1144], ["H", "2i", 0.2434, 0.1227, 0.9416], ["H", "2i", 0.35, 0.3742, 0.4728], ["H", "2i", 0.3815, 0.9101, 0.1933], ["H", "2i", 0.4071, 0.0946, 0.7144], ["H", "2i", 0.404, 0.6106, 0.6972], ["H", "2i", 0.4869, 0.6807, 0.1918], ["H", "2i", 0.4548, 0.7347, 0.9609], ["O", "2i", 0.1408, 0.8648, 0.6594], ["N", "2i", 0.1352, 0.4013, 0.7771], ["N", "2i", 0.1542, 0.3618, 0.6401], ["S", "2i", 0.0775, 0.6678, 0.182], ["S", "2i", 0.3477, 0.8489, 0.4225]], "relaxed_in": "r²SCAN+rVV10", "before_relaxation": {"source": "a measured one from the Crystallography Open Database", "space_group": "P-1", "cell": {"a": 7.462, "b": 7.519, "c": 9.84, "alpha": 109.76, "beta": 90.1, "gamma": 90.71}, "sites": [["C", "2i", 0.0037, 0.2125, 0.399], ["C", "2i", 0.01, 0.2781, 0.5588], ["C", "2i", 0.1287, 0.1703, 0.1596], ["C", "2i", 0.1348, 0.7472, 0.3594], ["C", "2i", 0.1569, 0.2359, 0.3082], ["C", "2i", 0.2623, 0.1791, 0.0658], ["C", "2i", 0.3236, 0.3115, 0.3597], ["C", "2i", 0.4277, 0.2538, 0.1193], ["C", "2i", 0.4518, 0.8227, 0.2541], ["C", "2i", 0.4579, 0.3205, 0.2658], ["H", "2i", 0.0174, 0.1195, 0.1229], ["H", "2i", 0.241, 0.1348, 0.9668], ["H", "2i", 0.3455, 0.3568, 0.4587], ["H", "2i", 0.3867, 0.8909, 0.2038], ["H", "2i", 0.4287, 0.1263, 0.7257], ["H", "2i", 0.4307, 0.628, 0.6981], ["H", "2i", 0.4567, 0.6917, 0.1953], ["H", "2i", 0.4812, 0.741, 0.9436], ["O", "2i", 0.1341, 0.8669, 0.6583], ["N", "2i", 0.1349, 0.4055, 0.7771], ["N", "2i", 0.1543, 0.3632, 0.6398], ["S", "2i", 0.0716, 0.6602, 0.1842], ["S", "2i", 0.3408, 0.8445, 0.4205]]}}, "values": {"formation_energy_eV_per_atom": -0.004, "energy_above_hull_meV_per_atom": 285, "cohesive_energy_eV_per_atom": 4.98, "band_gap_eV": 2.64, "gap_is_direct": false, "least_direct_gap_eV": 2.66, "density_g_per_cm3": 1.63, "volume_Å3_per_atom": 10.48, "magnetic_order": "none", "covalent_groups_of_non_metals_per_formula_unit": {"C10H8N2OS2": 1}, "dimensions_of_bonding": 0, "is_polar": false, "nearest_neighbours_Å": {"C–H": 1.08, "C–O": 1.23, "N–N": 1.27, "C–N": 1.36, "C–C": 1.39, "C–S": 1.69}, "neighbours": {"C1": "1 O at 1.23 Å and 2 C at 1.47 and 1.49 Å", "C2": "1 N at 1.36 Å and 2 C at 1.41 and 1.47 Å", "C3, C6, C7, C8 and C10": "1 H at 1.08 to 1.09 Å and 2 C at 1.39 to 1.40 Å (C–C–C 120 to 121°)", "C4": "1 C at 1.41 Å and 2 S at 1.69 and 1.71 Å", "C5": "3 C (2 at 1.40 and 1 at 1.49 Å)", "C9": "3 H at 1.09 Å and 1 S at 1.80 Å", "H1, H2, H3, H4, H5, H6, H7 and H8": "1 C at 1.08 to 1.09 Å", "O": "1 C at 1.23 Å", "N1": "1 N at 1.27 Å and 1 S at 1.72 Å (N–N–S 111°)", "N2": "1 N at 1.27 Å and 1 C at 1.36 Å (N–N–C 116°)", "S1": "1 C at 1.69 Å and 1 N at 1.72 Å (C–S–N 93°)", "S2": "2 C at 1.71 and 1.80 Å (101° apart)"}, "lowest_mixture_of_other_formulas": [{"formula": "C", "share_of_atoms": 0.435}, {"formula": "(NH4)2S", "space_group": "Fm-3m", "share_of_atoms": 0.239, "formation_energy_eV_per_atom": -0.377, "structure_is_from": "OQMD"}, {"formula": "(NH4)2S5", "space_group": "P2_1/c", "share_of_atoms": 0.163, "formation_energy_eV_per_atom": -0.3, "structure_is_from": "the Materials Project"}, {"formula": "(NH4)2SO4", "space_group": "Pna2_1", "share_of_atoms": 0.163, "formation_energy_eV_per_atom": -0.92, "structure_is_from": "the Materials Project"}], "energy_above_that_mixture_meV_per_atom": 285}, "measured": ["Measured at an unlisted temperature: a = 7.462 Å, b = 7.519 Å, c = 9.840 Å, α = 109.76°, β = 90.10° and γ = 90.71° (Singh et al., Green Chemistry, 2013; COD 7209840). The relaxed volume is 7.2% smaller. In the measured cell, the relaxed fractional coordinates put every atom but H within 0.11 Å of its measured place, and every H within 0.28 Å. A measured place of H is often rough, above all where it was found with X-rays, which hardly see H and put it too near the atom that it is bonded to.", "Measured: volume 11.29 Å³/atom (293 K, diffraction)."], "notes_on_the_results": {"notes": ["DFT reaches this structure both by itself and after a learned potential has taken the relaxation's first steps. No distortion of lower symmetry was looked for, except any that an order of spins or orbitals brings, so the crystal may be unstable against one.", "Its volume ends 7% smaller than in the measured structure from which it began. The calculation leaves out thermal and zero-point expansion.", "The strongest bonds, judged by their lengths, form separate C₁₀H₈ON₂S₂ groups, and the shortest contact between those is H–H at 2.28 Å. Between atoms other than H it is S–S at 3.17 Å.", "No moments survive from a start with parallel spins.", "The band gap is indirect, from the zone-boundary point k = (0.5, 0.5, 0) to a point near k = (0.19, 0.18, −0.18). The least direct gap lies at a point near k = (0.19, 0.24, −0.18). Here k is in the reciprocal axes of the conventional cell."]}, "run_times": {"relaxation_and_ground_state": ["The learned potential PET-MAD, first guess at the structure, which DFT may not use (46 atoms): 26 s on 4 vCPUs (AMD EPYC).", "r²SCAN+rVV10 single point, 2 runs (46 atoms, spin-polarised): 9 s (18 k-points) and 11 s (3×3×3 k-mesh) on 16 vCPUs (AMD EPYC).", "r²SCAN+rVV10 relaxation, 5 runs (46 atoms): from 10 s (24 k-points, 2 steps) to 40 s (18 k-points, 15 steps) on 16 vCPUs (AMD EPYC), summing to 1.8 min.", "r²SCAN+rVV10 single point with band energies, 3 runs (46 atoms, 24 k-points): from 10 s (bands at 15 k-points) to 22 s (bands at 108 k-points) on 16 vCPUs (AMD EPYC), summing to 45 s.", "Together these used 47 vCPU-minutes."]}}